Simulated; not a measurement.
{"formula": "RbEu4F10", "space_group": "I4/mmm", "property": "relaxed structure and formation energy", "method": {"name": "r²SCAN", "program": "dft", "known_error": "On oxides and halides in our tests, it missed measured formation enthalpies by 0.07 eV per atom and volumes by 1% on average. Its competing phases and elements may have used any of our builds. Put on one zero, their energies agreed within 0.13 meV per atom in nine of ten, but about one magnetic run in fifty ended in another state."}, "notes": ["A learned potential took the relaxation's first steps, and DFT finished it. No distortion of lower symmetry was looked for, except any that an order of spins or orbitals brings, so the crystal may be unstable against one.", "The hull is built from a list of measured and predicted phases of these elements, in the same method. Most of those were relaxed by a learned potential and then loosely by DFT, which in a few left the potential's cell as it was.", "The states at the Fermi level are averaged over about 0.1 eV.", "A label such as Eu1 counts that element's sites, in the structure's order.", "The formation energy is relative to bcc Rb, distorted bcc Eu (antiferromagnetic in r²SCAN) and F₂ molecules.", "Our list of phases has no other structure of this formula, so none was compared.", "r²SCAN puts Eu's filled 4f levels too high, which narrows the gap of a compound of divalent Eu or closes it, and its volume can be 5% too small.", "Without a U, r²SCAN can turn an insulating oxide or halide with moments into a metal.", "r²SCAN can choose the wrong magnetic order in a metal."], "caution": "Some of these results are doubtful; see the notes after them.", "values": {"formation_energy_eV_per_atom": -4.016, "energy_above_hull_meV_per_atom": 0, "cohesive_energy_eV_per_atom": 5.23, "band_gap_eV": 0.0, "states_at_fermi_level_per_eV_per_atom": 1.08, "unenhanced_sommerfeld_coefficient_mJ_per_K2_per_mol_of_atoms": 2.54, "density_g_per_cm3": 5.81, "volume_Å3_per_atom": 16.82, "magnetic_order": "ferromagnetic", "kind_of_order_is_decided_in_this_method": false, "net_moment_μB_per_formula_unit": 27.0, "dimensions_of_bonding": 3, "is_polar": false, "nearest_neighbours_Å": {"Eu–F": 2.34, "Rb–F": 2.82}, "neighbours": {"Rb": "8 F at 2.82 Å [distorted RbF₈ cube]", "Eu1": "8 F (4 at 2.45 and 4 at 2.52 Å) [EuF₈ cube]", "Eu2": "8 F (4 at 2.34 and 4 at 2.62 Å) [EuF₈ cube]", "F1": "4 Eu at 2.52 Å", "F2": "2 Eu at 2.34 Å (121° apart) and 2 Rb at 2.82 Å", "F3": "4 Eu (2 at 2.45 and 2 at 2.62 Å)"}, "lowest_mixture_of_other_formulas": [{"formula": "Eu3F7", "space_group": "Pnma", "share_of_atoms": 0.667, "formation_energy_eV_per_atom": -4.212, "structure_is_by_analogy": true}, {"formula": "EuF2", "space_group": "Fm-3m", "share_of_atoms": 0.2, "formation_energy_eV_per_atom": -4.09, "structure_is_from": "the Materials Project"}, {"formula": "RbF", "space_group": "Fm-3m", "share_of_atoms": 0.133, "formation_energy_eV_per_atom": -2.87, "structure_is_from": "the Materials Project"}], "energy_above_that_mixture_meV_per_atom": -8}, "structure": {"cell": {"a": 4.083, "c": 30.264}, "sites": [["Rb", "2a", 0, 0, 0], ["Eu", "4e", 0, 0, 0.201], ["Eu", "4e", 0, 0, 0.3978], ["F", "4d", 0, 0.5, 0.25], ["F", "8g", 0, 0.5, 0.0641], ["F", "8g", 0, 0.5, 0.1564]], "relaxed_in": "r²SCAN", "before_relaxation": {"source": "a guess, made by putting other elements into another crystal's structure, and relaxing or resizing it with learned potentials", "space_group": "I4/mmm", "cell": {"a": 4.079, "c": 30.281}, "sites": [["Rb", "2a", 0, 0, 0], ["Eu", "4e", 0, 0, 0.2013], ["Eu", "4e", 0, 0, 0.3972], ["F", "4d", 0, 0.5, 0.25], ["F", "8g", 0, 0.5, 0.0644], ["F", "8g", 0, 0.5, 0.1567]]}}, "notes_on_the_results": {"notes": ["Through its 8 F, Eu1 shares edges with 12 Eu. Through its 8 F, Eu2 shares edges with 8 Eu. That count leaves out Rb.", "The relaxed crystal is itself among the listed phases, one built by analogy with a form of RbBa₄F₁₀.", "The magnetic order is undecided, since the lowest states are too close to rank with confidence.", "Its Fermi level lies less than 0.1 eV below a gap of about 1.2 eV, with 1 hole between them for every 15 atoms."]}, "run_times": {"relaxation_and_ground_state": ["The learned potential PET-OMat, first guess at the structure, which DFT may not use (15 atoms): 9 s on 4 vCPUs (AMD EPYC).", "r²SCAN single point, 15 runs (15 atoms, spin-polarised): from 21 s (81 k-points, light settings) to 68 s (200 k-points, light settings) on 4 vCPUs (Intel Xeon), summing to 9.4 min.", "r²SCAN single point, 16 runs (spin-polarised): from 10 s (30 atoms, 50 k-points, light settings) to 60 s (30 atoms, 100 k-points, light settings) on 16 vCPUs, summing to 5.5 min.", "r²SCAN relaxation (15 atoms, 243 k-points, spin-polarised, 5 steps): 15 s on 16 vCPUs (AMD EPYC).", "r²SCAN single point with band energies, 2 runs (15 atoms, 400 k-points, spin-polarised): 26 s (bands at 10 k-points) and 45 s (bands at 106 k-points) on 16 vCPUs (Intel Xeon).", "Together these used 2.5 vCPU-hours."]}}